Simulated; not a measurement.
{"formula": "Pt8ZnB2", "space_group": "C2/m", "property": "electric field gradients and quadrupole couplings", "method": {"name": "r²SCAN", "program": "dft", "known_error": "These runs use's own PAW data, which differ from the ground state's."}, "notes": ["The gradients are for atoms at rest. Vzz is the tensor's principal value of largest size. A coupling is the size of eQVzz/h, for the isotope's tabulated quadrupole moment Q (Stone, IAEA, INDC(NDS)-0833, 2021). A site's number counts its element's sites in the structure's order.", "Spin–orbit coupling is left out, which can move the gradients at and beside Pt. In our tests it moved some heavy elements' by next to nothing, and Bi's in Bi₂Se₃ by over half."], "caution": "Some of these results are doubtful; see the notes after them.", "values": {"sites": {"Pt1": {"Vzz_1e21_V_per_m2": 4.84, "asymmetry": 0.04, "Vzz_axis": "at 70° to its shortest bond (to B)"}, "Pt2": {"Vzz_1e21_V_per_m2": -9.17, "asymmetry": 0.4, "Vzz_axis": "along b"}, "Pt3": {"Vzz_1e21_V_per_m2": 4.94, "asymmetry": 0.25, "Vzz_axis": "at 14° to its shortest bond (to B)"}, "Pt4": {"Vzz_1e21_V_per_m2": 6.92, "asymmetry": 0.78, "Vzz_axis": "towards a neighbouring B"}, "Zn": {"Vzz_1e21_V_per_m2": 1.95, "asymmetry": 0.05, "isotope": "67Zn", "quadrupole_coupling_size_MHz": 5.74, "highest_NQR_line_MHz": 1.72}, "B": {"Vzz_1e21_V_per_m2": 0.55, "asymmetry": 0.7, "isotope": "11B", "quadrupole_coupling_size_MHz": 0.544, "highest_NQR_line_MHz": 0.294}}}, "structure": {"cell": {"a": 13.723, "b": 4.173, "c": 5.815, "beta": 113.38}, "sites": [["Pt", "4i", 0.1037, 0, 0.6917], ["Pt", "4i", 0.1992, 0, 0.3515], ["Pt", "4i", 0.3248, 0, 0.9586], ["Pt", "4i", 0.4583, 0, 0.695], ["Zn", "2a", 0, 0, 0], ["B", "4i", 0.3445, 0, 0.328]], "relaxed_in": "r²SCAN", "starting_structure": "a calculated one from the Alexandria database"}, "ground_state": {"method": "r²SCAN", "program": "dft", "energy_above_hull_meV_per_atom": 97, "magnetic_order": "none"}, "notes_on_the_results": {"notes": ["By Löwdin's projections in the DFT code, Pt2's d orbitals hold 8.99 electrons, and dxy + dx²−y² − (dxz + dyz)/2 − dz² is −0.04, with z along the axis of Vzz; Pt3's d orbitals hold 8.96 electrons, and dxy + dx²−y² − (dxz + dyz)/2 − dz² is +0.25, with z along the axis of Vzz; Pt4's d orbitals hold 9.05 electrons, and dxy + dx²−y² − (dxz + dyz)/2 − dz² is +0.20, with z along the axis of Vzz. These counts move charge from anions to cations, so they compare only between sites with like neighbours, and to about 0.03 electron. A positive imbalance makes Vzz more positive, but uneven p orbitals, which aren't counted, often outweigh it.", "The gradient at Pt1, Pt2, Pt3 and Pt4 is what is left of large parts that cancel.", "At Zn and B, a coarser mesh of k-points may change the gradient by up to a quarter, or by 0.04 × 10²¹ V/m² where it is small.", "We haven't compared a gradient at Pt1, Pt2, Pt3 and Pt4 with measurement, so the known error doesn't cover it."]}, "run_times": {"this_property": ["r²SCAN single point with electric field gradients (11 atoms, 1,296 k-points): 2.9 min on 4 vCPUs (Intel Xeon).", "r²SCAN single point with electric field gradients on a coarser k-mesh as a check (11 atoms, 576 k-points): 44 s on 4 vCPUs (Intel Xeon).", "r²SCAN single point (11 atoms, 576 k-points): 14 s on 16 vCPUs (AMD EPYC).", "Together these used 18 vCPU-minutes."]}}